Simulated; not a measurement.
{"material": "amorphous Dy₀.₈Al₀.₂O₁.₅ on GaN", "family": "amorphous insulators on GaN and silicon carbide", "design": {"channel": "GaN", "host": "Dy", "guest": "Al", "share": 0.2, "nitrogen": 0}, "what": "one periodic stack of amorphous Dy₀.₈Al₀.₂O₁.₅ and GaN(0001), with two interfaces", "formula": "Al9Dy35Ga120H18N120O75", "method": "Quenched from the melt with the learned potential PET-MAD, and partly relaxed in r²SCAN (our DFT code) with the channel's inner planes held. The barriers use this stack's line-up, HSE06 edges for the channel, and dielectric-dependent PBE0 edges for the vibrating glass. The channel is two mirrored halves, whose backs are capped with hydrogen and face each other across a gap.", "check_against_measurements": {"summary": "Barriers for holes were compared with 18 photoemission values from three groups, mostly of simple oxides on GaN. A change of insulator within one group's values was 0.63 eV off, against 1.03 eV for predicting no change, but among the metal oxides alone it was hardly better than predicting no change. Barriers for electrons failed the same check (1.6 eV off, no better than no change), and oxynitrides, the interface's own dipole and the other properties are unchecked.", "properties": {"barrier for holes": {"bar": "missed, with an error in a change of 0.63 eV, where 0.5 was allowed and predicting no change gives 1.03", "least_change_taken_as_resolved": "0.65 eV"}}, "failed": {"barrier for electrons": "an error in a change of 1.63 eV, against a bar of 0.50 and 1.60 for predicting no change"}}, "known_limit": "Against 12 measured cases on GaN and SiC, ten of this method's conduction edges were within about 0.8 eV, as often high as low. MgO's was about 3 eV too low, and that of an oxide of Al and Ti 1.5 eV too high. So a change in the barrier for electrons between insulators was no better than predicting none. Where our DFT code holds a lanthanide's 4f shell in the core, it uses pslibrary's PAW files with an added f projector. That projector was set by agreement with VASP, so a repeat in VASP isn't wholly independent.", "caveats": ["The learned potential treated Dy as Y. DFT has Dy with its 4f shell in the core, so the edges leave out any 4f levels.", "By our own rule, a cell is partly crystallised if its cations' strongest Bragg peak is over half a perfect crystal's. Glassy ones have 0.15 to 0.4 of it, and some lie between.", "The hybrid's gaps of these glasses can miss those of real films by about 2 eV either way. Silica's is 9.9 eV against a measured 8.9 (Afanas'ev and Stesmans, 2000), and MgO's barriers on GaN are 2.3 eV for holes and 0.1 for electrons, against a measured 1.2 and 2.8 (Supardan and colleagues, 2019)."], "quench_ps": 13.8, "partly_crystallised": false, "strongest_bragg_peak_of_the_cations": 0.223, "barriers_ev": {"electrons": 1.354, "holes": 1.225}, "r2scan_gap_at_one_k_point_ev": 2.055, "largest_force_left_ev_angstrom": 0.243, "structure_from_learned_potential": {"lattice_angstrom": [[9.567, 5.524, 0.0], [-9.567, 5.524, 0.0], [0.0, 0.0, 47.913]], "sites_fractional": [["Ga", 0.9971, 0.4911, 0.5869], ["Ga", 0.1752, 0.8404, 0.585], ["Ga", 0.0047, 0.0007, 0.5861], ["Ga", 0.167, 0.3307, 0.5852], ["Ga", 0.3294, 0.6591, 0.5864], ["Ga", 0.3389, 0.1693, 0.5844], ["Ga", 0.5032, 0.4998, 0.5848], ["Ga", 0.6688, 0.8327, 0.5871], ["Ga", 0.5024, 0.9989, 0.5838], ["Ga", 0.6728, 0.3358, 0.5841], ["Ga", 0.8364, 0.6677, 0.5823], ["Ga", 0.8332, 0.1641, 0.5893], ["N", 0.1642, 0.6642, 0.5735], ["N", 0.3383, 0.0026, 0.5709], ["N", 0.1711, 0.1667, 0.5717], ["N", 0.3348, 0.4973, 0.572], ["N", 0.4999, 0.8288, 0.5732], ["N", 0.5049, 0.3356, 0.5715], ["N", 0.668, 0.6684, 0.5717], ["N", 0.8343, 0.999, 0.5739], ["N", 0.6715, 0.1657, 0.572], ["N", 0.8376, 0.5005, 0.5713], ["N", 0.0052, 0.8354, 0.5717], ["N", 0.9982, 0.3282, 0.5728], ["Ga", 0.1659, 0.6659, 0.5321], ["Ga", 0.3338, 0.0003, 0.5307], ["Ga", 0.1672, 0.1667, 0.5313], ["Ga", 0.3333, 0.4996, 0.5315], ["Ga", 0.5001, 0.8322, 0.5319], ["Ga", 0.5006, 0.3337, 0.531], ["Ga", 0.6663, 0.6673, 0.5311], ["Ga", 0.8333, 0.0003, 0.5325], ["Ga", 0.6682, 0.1665, 0.5315], ["Ga", 0.8342, 0.4997, 0.5309], ["Ga", 0.0013, 0.8345, 0.5311], ["Ga", 0.999, 0.3322, 0.532], ["N", 0.0, 0.5, 0.518], ["N", 0.1667, 0.8333, 0.518], ["N", 0.0, 0.0, 0.518], ["N", 0.1667, 0.3333, 0.518], ["N", 0.3333, 0.6667, 0.518], ["N", 0.3333, 0.1667, 0.518], ["N", 0.5, 0.5, 0.518], ["N", 0.6667, 0.8333, 0.518], ["N", 0.5, 0.0, 0.518], ["N", 0.6667, 0.3333, 0.518], ["N", 0.8333, 0.6667, 0.518], ["N", 0.8333, 0.1667, 0.518], ["Ga", 0.0, 0.5, 0.4772], ["Ga", 0.1667, 0.8333, 0.4772], ["Ga", 0.0, 0.0, 0.4772], ["Ga", 0.1667, 0.3333, 0.4772], ["Ga", 0.3333, 0.6667, 0.4772], ["Ga", 0.3333, 0.1667, 0.4772], ["Ga", 0.5, 0.5, 0.4772], ["Ga", 0.6667, 0.8333, 0.4772], ["Ga", 0.5, 0.0, 0.4772], ["Ga", 0.6667, 0.3333, 0.4772], ["Ga", 0.8333, 0.6667, 0.4772], ["Ga", 0.8333, 0.1667, 0.4772], ["N", 0.1667, 0.6667, 0.4638], ["N", 0.3333, 1.0, 0.4638], ["N", 0.1667, 0.1667, 0.4638], ["N", 0.3333, 0.5, 0.4638], ["N", 0.5, 0.8333, 0.4638], ["N", 0.5, 0.3333, 0.4638], ["N", 0.6667, 0.6667, 0.4638], ["N", 0.8333, 1.0, 0.4638], ["N", 0.6667, 0.1667, 0.4638], ["N", 0.8333, 0.5, 0.4638], ["N", 0.0, 0.8333, 0.4638], ["N", 1.0, 0.3333, 0.4638], ["Ga", 0.1667, 0.6667, 0.423], ["Ga", 0.3333, 1.0, 0.423], ["Ga", 0.1667, 0.1667, 0.423], ["Ga", 0.3333, 0.5, 0.423], ["Ga", 0.5, 0.8333, 0.423], ["Ga", 0.5, 0.3333, 0.423], ["Ga", 0.6667, 0.6667, 0.423], ["Ga", 0.8333, 1.0, 0.423], ["Ga", 0.6667, 0.1667, 0.423], ["Ga", 0.8333, 0.5, 0.423], ["Ga", 0.0, 0.8333, 0.423], ["Ga", 1.0, 0.3333, 0.423], ["N", 0.0, 0.5, 0.4096], ["N", 0.1667, 0.8333, 0.4096], ["N", 0.0, 0.0, 0.4096], ["N", 0.1667, 0.3333, 0.4096], ["N", 0.3333, 0.6667, 0.4096], ["N", 0.3333, 0.1667, 0.4096], ["N", 0.5, 0.5, 0.4096], ["N", 0.6667, 0.8333, 0.4096], ["N", 0.5, 0.0, 0.4096], ["N", 0.6667, 0.3333, 0.4096], ["N", 0.8333, 0.6667, 0.4096], ["N", 0.8333, 0.1667, 0.4096], ["Ga", 0.0, 0.5, 0.3688], ["Ga", 0.1667, 0.8333, 0.3688], ["Ga", 0.0, 0.0, 0.3688], ["Ga", 0.1667, 0.3333, 0.3688], ["Ga", 0.3333, 0.6667, 0.3688], ["Ga", 0.3333, 0.1667, 0.3688], ["Ga", 0.5, 0.5, 0.3688], ["Ga", 0.6667, 0.8333, 0.3688], ["Ga", 0.5, 0.0, 0.3688], ["Ga", 0.6667, 0.3333, 0.3688], ["Ga", 0.8333, 0.6667, 0.3688], ["Ga", 0.8333, 0.1667, 0.3688], ["N", 0.1667, 0.6667, 0.3554], ["N", 0.3333, 1.0, 0.3554], ["N", 0.1667, 0.1667, 0.3554], ["N", 0.3333, 0.5, 0.3554], ["N", 0.5, 0.8333, 0.3554], ["N", 0.5, 0.3333, 0.3554], ["N", 0.6667, 0.6667, 0.3554], ["N", 0.8333, 1.0, 0.3554], ["N", 0.6667, 0.1667, 0.3554], ["N", 0.8333, 0.5, 0.3554], ["N", 0.0, 0.8333, 0.3554], ["N", 1.0, 0.3333, 0.3554], ["H", 0.3333, 1.0, 0.3341], ["H", 0.1667, 0.1667, 0.3341], ["H", 0.3333, 0.5, 0.3341], ["H", 0.5, 0.8333, 0.3341], ["H", 0.6667, 0.6667, 0.3341], ["H", 0.6667, 0.1667, 0.3341], ["H", 0.8333, 0.5, 0.3341], ["H", 0.0, 0.8333, 0.3341], ["H", 1.0, 0.3333, 0.3341], ["Ga", 0.0042, 0.5014, 0.9989], ["Ga", 0.1667, 0.8317, 0.9986], ["Ga", 0.0016, 0.0007, 0.0087], ["Ga", 0.1741, 0.3395, 0.0007], ["Ga", 0.3379, 0.6753, 0.998], ["Ga", 0.3314, 0.1657, 0.0015], ["Ga", 0.5052, 0.4978, 0.9994], ["Ga", 0.6677, 0.838, 0.0001], ["Ga", 0.5009, 0.0024, 0.9983], ["Ga", 0.676, 0.3321, 0.9988], ["Ga", 0.832, 0.6681, 0.9994], ["Ga", 0.8427, 0.172, 0.0023], ["N", 0.1684, 0.6673, 0.0128], ["N", 0.3327, 0.9981, 0.0128], ["N", 0.1667, 0.1703, 0.0149], ["N", 0.3405, 0.5063, 0.0126], ["N", 0.5025, 0.8385, 0.0133], ["N", 0.5051, 0.3309, 0.0132], ["N", 0.6673, 0.6697, 0.0129], ["N", 0.8358, 0.0018, 0.015], ["N", 0.6706, 0.1642, 0.0134], ["N", 0.8379, 0.5034, 0.0125], ["N", 0.0017, 0.8333, 0.0137], ["N", 0.0073, 0.3395, 0.0143], ["Ga", 0.1672, 0.6662, 0.0536], ["Ga", 0.3336, 0.999, 0.0537], ["Ga", 0.1686, 0.1693, 0.0557], ["Ga", 0.3352, 0.5022, 0.0536], ["Ga", 0.4997, 0.834, 0.0538], ["Ga", 0.5016, 0.3337, 0.0538], ["Ga", 0.6665, 0.6669, 0.0538], ["Ga", 0.8315, 0.9999, 0.0557], ["Ga", 0.666, 0.166, 0.054], ["Ga", 0.834, 0.4999, 0.0536], ["Ga", 0.0004, 0.8308, 0.055], ["Ga", 0.0014, 0.3351, 0.0546], ["N", 0.0, 0.5, 0.0676], ["N", 0.1667, 0.8333, 0.0676], ["N", 0.0, 0.0, 0.0676], ["N", 0.1667, 0.3333, 0.0676], ["N", 0.3333, 0.6667, 0.0676], ["N", 0.3333, 0.1667, 0.0676], ["N", 0.5, 0.5, 0.0676], ["N", 0.6667, 0.8333, 0.0676], ["N", 0.5, 0.0, 0.0676], ["N", 0.6667, 0.3333, 0.0676], ["N", 0.8333, 0.6667, 0.0676], ["N", 0.8333, 0.1667, 0.0676], ["Ga", 0.0, 0.5, 0.1084], ["Ga", 0.1667, 0.8333, 0.1084], ["Ga", 0.0, 0.0, 0.1084], ["Ga", 0.1667, 0.3333, 0.1084], ["Ga", 0.3333, 0.6667, 0.1084], ["Ga", 0.3333, 0.1667, 0.1084], ["Ga", 0.5, 0.5, 0.1084], ["Ga", 0.6667, 0.8333, 0.1084], ["Ga", 0.5, 0.0, 0.1084], ["Ga", 0.6667, 0.3333, 0.1084], ["Ga", 0.8333, 0.6667, 0.1084], ["Ga", 0.8333, 0.1667, 0.1084], ["N", 0.1667, 0.6667, 0.1218], ["N", 0.3333, 1.0, 0.1218], ["N", 0.1667, 0.1667, 0.1218], ["N", 0.3333, 0.5, 0.1218], ["N", 0.5, 0.8333, 0.1218], ["N", 0.5, 0.3333, 0.1218], ["N", 0.6667, 0.6667, 0.1218], ["N", 0.8333, 1.0, 0.1218], ["N", 0.6667, 0.1667, 0.1218], ["N", 0.8333, 0.5, 0.1218], ["N", 0.0, 0.8333, 0.1218], ["N", 1.0, 0.3333, 0.1218], ["Ga", 0.1667, 0.6667, 0.1626], ["Ga", 0.3333, 1.0, 0.1626], ["Ga", 0.1667, 0.1667, 0.1626], ["Ga", 0.3333, 0.5, 0.1626], ["Ga", 0.5, 0.8333, 0.1626], ["Ga", 0.5, 0.3333, 0.1626], ["Ga", 0.6667, 0.6667, 0.1626], ["Ga", 0.8333, 1.0, 0.1626], ["Ga", 0.6667, 0.1667, 0.1626], ["Ga", 0.8333, 0.5, 0.1626], ["Ga", 0.0, 0.8333, 0.1626], ["Ga", 1.0, 0.3333, 0.1626], ["N", 0.0, 0.5, 0.176], ["N", 0.1667, 0.8333, 0.176], ["N", 0.0, 0.0, 0.176], ["N", 0.1667, 0.3333, 0.176], ["N", 0.3333, 0.6667, 0.176], ["N", 0.3333, 0.1667, 0.176], ["N", 0.5, 0.5, 0.176], ["N", 0.6667, 0.8333, 0.176], ["N", 0.5, 0.0, 0.176], ["N", 0.6667, 0.3333, 0.176], ["N", 0.8333, 0.6667, 0.176], ["N", 0.8333, 0.1667, 0.176], ["Ga", 0.0, 0.5, 0.2168], ["Ga", 0.1667, 0.8333, 0.2168], ["Ga", 0.0, 0.0, 0.2168], ["Ga", 0.1667, 0.3333, 0.2168], ["Ga", 0.3333, 0.6667, 0.2168], ["Ga", 0.3333, 0.1667, 0.2168], ["Ga", 0.5, 0.5, 0.2168], ["Ga", 0.6667, 0.8333, 0.2168], ["Ga", 0.5, 0.0, 0.2168], ["Ga", 0.6667, 0.3333, 0.2168], ["Ga", 0.8333, 0.6667, 0.2168], ["Ga", 0.8333, 0.1667, 0.2168], ["N", 0.1667, 0.6667, 0.2302], ["N", 0.3333, 1.0, 0.2302], ["N", 0.1667, 0.1667, 0.2302], ["N", 0.3333, 0.5, 0.2302], ["N", 0.5, 0.8333, 0.2302], ["N", 0.5, 0.3333, 0.2302], ["N", 0.6667, 0.6667, 0.2302], ["N", 0.8333, 1.0, 0.2302], ["N", 0.6667, 0.1667, 0.2302], ["N", 0.8333, 0.5, 0.2302], ["N", 0.0, 0.8333, 0.2302], ["N", 1.0, 0.3333, 0.2302], ["H", 0.3333, 1.0, 0.2515], ["H", 0.1667, 0.1667, 0.2515], ["H", 0.3333, 0.5, 0.2515], ["H", 0.5, 0.8333, 0.2515], ["H", 0.6667, 0.6667, 0.2515], ["H", 0.6667, 0.1667, 0.2515], ["H", 0.8333, 0.5, 0.2515], ["H", 0.0, 0.8333, 0.2515], ["H", 1.0, 0.3333, 0.2515], ["Dy", 0.1101, 0.8566, 0.811], ["Dy", 0.6975, 0.0578, 0.9404], ["O", 0.4625, 0.1391, 0.847], ["O", 0.4218, 0.6401, 0.6769], ["O", 0.1682, 0.3289, 0.6232], ["O", 0.1769, 0.2887, 0.7421], ["Dy", 0.1204, 0.2265, 0.833], ["O", 0.2198, 0.5435, 0.908], ["O", 0.8385, 0.6752, 0.8992], ["O", 0.166, 0.0204, 0.745], ["O", 0.4825, 0.1466, 0.7251], ["O", 0.2983, 0.1633, 0.9646], ["Dy", 0.7563, 0.8708, 0.8207], ["Dy", 0.3135, 0.877, 0.931], ["Dy", 0.3785, 0.2134, 0.8781], ["O", 0.1744, 0.3473, 0.9618], ["O", 0.631, 0.8314, 0.7277], ["O", 0.1263, 0.7447, 0.9036], ["Al", 0.1672, 0.3771, 0.8941], ["Dy", 0.299, 0.201, 0.7184], ["O", 0.0039, 0.4809, 0.9594], ["Dy", 0.9755, 0.3269, 0.7237], ["O", 0.3453, 0.8006, 0.7521], ["Dy", 0.6383, 0.5525, 0.8802], ["O", 0.2697, 0.4224, 0.798], ["O", 0.7018, 0.9372, 0.9059], ["Dy", 0.197, 0.0348, 0.6505], ["Dy", 0.6561, 0.3275, 0.747], ["Al", 0.4581, 0.055, 0.6931], ["O", 0.8461, 0.785, 0.7215], ["Dy", 0.0139, 0.6762, 0.6393], ["O", 0.2567, 0.2581, 0.6746], ["Dy", 0.3414, 0.4595, 0.6499], ["O", 0.7152, 0.6651, 0.6715], ["O", 0.6559, 0.0549, 0.7634], ["O", 0.9567, 0.6521, 0.7397], ["O", 0.8912, 0.1014, 0.7324], ["O", 0.5735, 0.3621, 0.901], ["O", 0.3244, 0.0749, 0.9147], ["Dy", 0.0709, 0.8518, 0.7149], ["O", 0.2973, 0.3409, 0.9078], ["O", 0.1755, 0.1032, 0.8045], ["O", 0.6435, 0.5019, 0.7343], ["O", 0.8616, 0.3744, 0.7666], ["Al", 0.6814, 0.6609, 0.636], ["O", 0.5862, 0.223, 0.7882], ["O", 0.3712, 0.1731, 0.6229], ["O", 0.3525, 0.7011, 0.9601], ["O", 0.8823, 0.1858, 0.9643], ["O", 0.8389, 0.1632, 0.6284], ["Dy", 0.7881, 0.8703, 0.6906], ["Al", 0.3222, 0.4017, 0.7638], ["O", 0.6966, 0.8855, 0.9631], ["Dy", 0.2637, 0.6363, 0.7832], ["O", 0.6057, 0.7304, 0.8573], ["O", 0.1701, 0.4176, 0.8585], ["Dy", 0.6587, 0.6782, 0.756], ["Dy", 0.3731, 0.542, 0.9382], ["Dy", 0.7775, 0.7992, 0.9313], ["O", 0.0185, 0.2667, 0.9148], ["O", 0.649, 0.9984, 0.8254], ["Dy", 0.1561, 0.1435, 0.9311], ["Dy", 0.761, 0.1859, 0.7992], ["O", 0.6589, 0.8081, 0.6274], ["Dy", 0.4122, 0.2188, 0.8088], ["O", 0.5587, 0.6564, 0.9095], ["Dy", 0.4372, 0.938, 0.8397], ["O", 0.0287, 0.0168, 0.6236], ["Al", 0.7408, 0.9759, 0.7489], ["Al", 0.521, 0.1685, 0.6334], ["O", 0.5034, 0.4759, 0.9614], ["Dy", 0.8044, 0.5737, 0.7028], ["Dy", 0.5032, 0.2875, 0.9426], ["O", 0.5251, 0.515, 0.6238], ["O", 0.1445, 0.8065, 0.9608], ["Dy", 0.0206, 0.1735, 0.6516], ["O", 0.503, 0.0068, 0.6226], ["O", 0.6101, 0.6686, 0.8007], ["O", 0.6715, 0.3168, 0.6221], ["O", 0.1467, 0.1143, 0.8691], ["O", 0.6867, 0.313, 0.9611], ["O", 0.8111, 0.9056, 0.7737], ["Dy", 0.4737, 0.8185, 0.647], ["O", 0.4167, 0.5774, 0.752], ["O", 0.9422, 0.1525, 0.8061], ["Dy", 0.0396, 0.0933, 0.7675], ["O", 0.075, 0.6521, 0.7924], ["O", 0.4555, 0.3926, 0.8452], ["O", 0.412, 0.3069, 0.7635], ["O", 0.969, 0.4762, 0.6256], ["O", 0.3362, 0.6981, 0.828], ["O", 0.9814, 0.3024, 0.6795], ["Dy", 0.2101, 0.6554, 0.8705], ["Dy", 0.4388, 0.0103, 0.7625], ["O", 0.7986, 0.3695, 0.7067], ["O", 0.8351, 0.6844, 0.9615], ["O", 0.9914, 0.9414, 0.9207], ["O", 0.4996, 0.0128, 0.959], ["O", 0.1868, 0.8607, 0.6238], ["O", 0.1833, 0.8303, 0.8504], ["O", 0.9328, 0.8477, 0.8366], ["O", 0.2785, 0.007, 0.6906], ["O", 0.0128, 0.6893, 0.6821], ["O", 0.5665, 0.1781, 0.6684], ["Al", 0.5674, 0.7969, 0.8879], ["O", 0.8301, 0.6699, 0.6209], ["Dy", 0.8148, 0.3111, 0.6562], ["Dy", 0.0398, 0.8754, 0.8789], ["Dy", 0.4039, 0.7121, 0.7176], ["O", 0.4223, 0.8246, 0.8848], ["O", 0.3364, 0.9702, 0.8016], ["Dy", 0.9697, 0.6392, 0.9359], ["Dy", 0.4355, 0.5656, 0.8288], ["Al", 0.9936, 0.5537, 0.7619], ["O", 0.3236, 0.6429, 0.6245], ["Al", 0.0198, 0.3365, 0.9481], ["O", 0.4696, 0.9042, 0.6898], ["O", 0.1238, 0.5223, 0.7467], ["O", 0.0071, 0.9853, 0.6804]]}, "structure_after_r2scan": {"lattice_angstrom": [[9.567, 5.524, 0.0], [-9.567, 5.524, 0.0], [0.0, 0.0, 47.913]], "sites_fractional": [["Ga", 0.9946, 0.4913, 0.5878], ["Ga", 0.1718, 0.8404, 0.5861], ["Ga", 0.0024, 0.0012, 0.5854], ["Ga", 0.1675, 0.3324, 0.5853], ["Ga", 0.3288, 0.6608, 0.5862], ["Ga", 0.335, 0.1687, 0.5845], ["Ga", 0.505, 0.5024, 0.5856], ["Ga", 0.6676, 0.8335, 0.5867], ["Ga", 0.4993, 0.9975, 0.5836], ["Ga", 0.6688, 0.3344, 0.5847], ["Ga", 0.8359, 0.6681, 0.5836], ["Ga", 0.8287, 0.1644, 0.5883], ["N", 0.1618, 0.6644, 0.5739], ["N", 0.3349, 0.0017, 0.5712], ["N", 0.1694, 0.1678, 0.5715], ["N", 0.3359, 0.4986, 0.5723], ["N", 0.4993, 0.8295, 0.5727], ["N", 0.5024, 0.3361, 0.5719], ["N", 0.6689, 0.6694, 0.572], ["N", 0.8324, 0.0002, 0.5733], ["N", 0.6675, 0.1656, 0.5718], ["N", 0.8347, 0.4999, 0.5721], ["N", 0.003, 0.8351, 0.5718], ["N", 0.9977, 0.3296, 0.5732], ["Ga", 0.1653, 0.6661, 0.5325], ["Ga", 0.3331, 0.0, 0.531], ["Ga", 0.1671, 0.167, 0.5313], ["Ga", 0.3338, 0.4997, 0.5317], ["Ga", 0.5001, 0.8324, 0.5317], ["Ga", 0.5003, 0.334, 0.5314], ["Ga", 0.6667, 0.6673, 0.5313], ["Ga", 0.833, 0.0005, 0.5322], ["Ga", 0.6676, 0.1666, 0.5314], ["Ga", 0.834, 0.4999, 0.5314], ["Ga", 0.0009, 0.8341, 0.5314], ["Ga", 0.9992, 0.3327, 0.5322], ["N", 0.0, 0.5, 0.518], ["N", 0.1667, 0.8333, 0.518], ["N", 0.0, 0.0, 0.518], ["N", 0.1667, 0.3333, 0.518], ["N", 0.3333, 0.6667, 0.518], ["N", 0.3333, 0.1667, 0.518], ["N", 0.5, 0.5, 0.518], ["N", 0.6667, 0.8333, 0.518], ["N", 0.5, 0.0, 0.518], ["N", 0.6667, 0.3333, 0.518], ["N", 0.8333, 0.6667, 0.518], ["N", 0.8333, 0.1667, 0.518], ["Ga", 0.0, 0.5, 0.4772], ["Ga", 0.1667, 0.8333, 0.4772], ["Ga", 0.0, 0.0, 0.4772], ["Ga", 0.1667, 0.3333, 0.4772], ["Ga", 0.3333, 0.6667, 0.4772], ["Ga", 0.3333, 0.1667, 0.4772], ["Ga", 0.5, 0.5, 0.4772], ["Ga", 0.6667, 0.8333, 0.4772], ["Ga", 0.5, 0.0, 0.4772], ["Ga", 0.6667, 0.3333, 0.4772], ["Ga", 0.8333, 0.6667, 0.4772], ["Ga", 0.8333, 0.1667, 0.4772], ["N", 0.1667, 0.6667, 0.4638], ["N", 0.3333, 1.0, 0.4638], ["N", 0.1667, 0.1667, 0.4638], ["N", 0.3333, 0.5, 0.4638], ["N", 0.5, 0.8333, 0.4638], ["N", 0.5, 0.3333, 0.4638], ["N", 0.6667, 0.6667, 0.4638], ["N", 0.8333, 1.0, 0.4638], ["N", 0.6667, 0.1667, 0.4638], ["N", 0.8333, 0.5, 0.4638], ["N", 0.0, 0.8333, 0.4638], ["N", 1.0, 0.3333, 0.4638], ["Ga", 0.1667, 0.6667, 0.423], ["Ga", 0.3333, 1.0, 0.423], ["Ga", 0.1667, 0.1667, 0.423], ["Ga", 0.3333, 0.5, 0.423], ["Ga", 0.5, 0.8333, 0.423], ["Ga", 0.5, 0.3333, 0.423], ["Ga", 0.6667, 0.6667, 0.423], ["Ga", 0.8333, 1.0, 0.423], ["Ga", 0.6667, 0.1667, 0.423], ["Ga", 0.8333, 0.5, 0.423], ["Ga", 0.0, 0.8333, 0.423], ["Ga", 1.0, 0.3333, 0.423], ["N", 0.0, 0.5, 0.4096], ["N", 0.1667, 0.8333, 0.4096], ["N", 0.0, 0.0, 0.4096], ["N", 0.1667, 0.3333, 0.4096], ["N", 0.3333, 0.6667, 0.4096], ["N", 0.3333, 0.1667, 0.4096], ["N", 0.5, 0.5, 0.4096], ["N", 0.6667, 0.8333, 0.4096], ["N", 0.5, 0.0, 0.4096], ["N", 0.6667, 0.3333, 0.4096], ["N", 0.8333, 0.6667, 0.4096], ["N", 0.8333, 0.1667, 0.4096], ["Ga", 0.0, 0.5, 0.3688], ["Ga", 0.1667, 0.8333, 0.3688], ["Ga", 0.0, 0.0, 0.3688], ["Ga", 0.1667, 0.3333, 0.3688], ["Ga", 0.3333, 0.6667, 0.3688], ["Ga", 0.3333, 0.1667, 0.3688], ["Ga", 0.5, 0.5, 0.3688], ["Ga", 0.6667, 0.8333, 0.3688], ["Ga", 0.5, 0.0, 0.3688], ["Ga", 0.6667, 0.3333, 0.3688], ["Ga", 0.8333, 0.6667, 0.3688], ["Ga", 0.8333, 0.1667, 0.3688], ["N", 0.1667, 0.6667, 0.3554], ["N", 0.3333, 1.0, 0.3554], ["N", 0.1667, 0.1667, 0.3554], ["N", 0.3333, 0.5, 0.3554], ["N", 0.5, 0.8333, 0.3554], ["N", 0.5, 0.3333, 0.3554], ["N", 0.6667, 0.6667, 0.3554], ["N", 0.8333, 1.0, 0.3554], ["N", 0.6667, 0.1667, 0.3554], ["N", 0.8333, 0.5, 0.3554], ["N", 0.0, 0.8333, 0.3554], ["N", 1.0, 0.3333, 0.3554], ["H", 0.3333, 1.0, 0.3341], ["H", 0.1667, 0.1667, 0.3341], ["H", 0.3333, 0.5, 0.3341], ["H", 0.5, 0.8333, 0.3341], ["H", 0.6667, 0.6667, 0.3341], ["H", 0.6667, 0.1667, 0.3341], ["H", 0.8333, 0.5, 0.3341], ["H", 0.0, 0.8333, 0.3341], ["H", 1.0, 0.3333, 0.3341], ["Ga", 0.0012, 0.4989, 0.9996], ["Ga", 0.1642, 0.8312, 0.9989], ["Ga", 0.9988, 1.0, 0.0084], ["Ga", 0.1697, 0.3373, 0.0004], ["Ga", 0.3345, 0.674, 0.9975], ["Ga", 0.3327, 0.167, 0.9997], ["Ga", 0.5013, 0.4991, 0.9989], ["Ga", 0.6649, 0.8376, 0.0005], ["Ga", 0.4984, 0.0015, 0.9971], ["Ga", 0.6707, 0.3339, 0.9974], ["Ga", 0.8288, 0.6671, 0.0006], ["Ga", 0.8376, 0.1707, 0.0026], ["N", 0.1659, 0.6664, 0.0129], ["N", 0.3317, 0.9989, 0.0122], ["N", 0.1667, 0.1691, 0.0139], ["N", 0.3361, 0.5048, 0.0123], ["N", 0.4991, 0.8379, 0.013], ["N", 0.5023, 0.333, 0.0128], ["N", 0.6635, 0.6691, 0.0133], ["N", 0.8333, 0.0016, 0.0151], ["N", 0.6662, 0.166, 0.0126], ["N", 0.8348, 0.5014, 0.0126], ["N", 0.9996, 0.833, 0.014], ["N", 0.0044, 0.337, 0.0146], ["Ga", 0.167, 0.6662, 0.0535], ["Ga", 0.3337, 0.9995, 0.0533], ["Ga", 0.169, 0.1693, 0.0551], ["Ga", 0.3346, 0.502, 0.0533], ["Ga", 0.4989, 0.8341, 0.0535], ["Ga", 0.5013, 0.3339, 0.0534], ["Ga", 0.6655, 0.6666, 0.0539], ["Ga", 0.8312, 0.9999, 0.0557], ["Ga", 0.6649, 0.1663, 0.0535], ["Ga", 0.8332, 0.4991, 0.0535], ["Ga", 0.0004, 0.831, 0.0551], ["Ga", 0.0012, 0.3348, 0.0547], ["N", 0.0, 0.5, 0.0676], ["N", 0.1667, 0.8333, 0.0676], ["N", 0.0, 0.0, 0.0676], ["N", 0.1667, 0.3333, 0.0676], ["N", 0.3333, 0.6667, 0.0676], ["N", 0.3333, 0.1667, 0.0676], ["N", 0.5, 0.5, 0.0676], ["N", 0.6667, 0.8333, 0.0676], ["N", 0.5, 0.0, 0.0676], ["N", 0.6667, 0.3333, 0.0676], ["N", 0.8333, 0.6667, 0.0676], ["N", 0.8333, 0.1667, 0.0676], ["Ga", 0.0, 0.5, 0.1084], ["Ga", 0.1667, 0.8333, 0.1084], ["Ga", 0.0, 0.0, 0.1084], ["Ga", 0.1667, 0.3333, 0.1084], ["Ga", 0.3333, 0.6667, 0.1084], ["Ga", 0.3333, 0.1667, 0.1084], ["Ga", 0.5, 0.5, 0.1084], ["Ga", 0.6667, 0.8333, 0.1084], ["Ga", 0.5, 0.0, 0.1084], ["Ga", 0.6667, 0.3333, 0.1084], ["Ga", 0.8333, 0.6667, 0.1084], ["Ga", 0.8333, 0.1667, 0.1084], ["N", 0.1667, 0.6667, 0.1218], ["N", 0.3333, 1.0, 0.1218], ["N", 0.1667, 0.1667, 0.1218], ["N", 0.3333, 0.5, 0.1218], ["N", 0.5, 0.8333, 0.1218], ["N", 0.5, 0.3333, 0.1218], ["N", 0.6667, 0.6667, 0.1218], ["N", 0.8333, 1.0, 0.1218], ["N", 0.6667, 0.1667, 0.1218], ["N", 0.8333, 0.5, 0.1218], ["N", 0.0, 0.8333, 0.1218], ["N", 1.0, 0.3333, 0.1218], ["Ga", 0.1667, 0.6667, 0.1626], ["Ga", 0.3333, 1.0, 0.1626], ["Ga", 0.1667, 0.1667, 0.1626], ["Ga", 0.3333, 0.5, 0.1626], ["Ga", 0.5, 0.8333, 0.1626], ["Ga", 0.5, 0.3333, 0.1626], ["Ga", 0.6667, 0.6667, 0.1626], ["Ga", 0.8333, 1.0, 0.1626], ["Ga", 0.6667, 0.1667, 0.1626], ["Ga", 0.8333, 0.5, 0.1626], ["Ga", 0.0, 0.8333, 0.1626], ["Ga", 1.0, 0.3333, 0.1626], ["N", 0.0, 0.5, 0.176], ["N", 0.1667, 0.8333, 0.176], ["N", 0.0, 0.0, 0.176], ["N", 0.1667, 0.3333, 0.176], ["N", 0.3333, 0.6667, 0.176], ["N", 0.3333, 0.1667, 0.176], ["N", 0.5, 0.5, 0.176], ["N", 0.6667, 0.8333, 0.176], ["N", 0.5, 0.0, 0.176], ["N", 0.6667, 0.3333, 0.176], ["N", 0.8333, 0.6667, 0.176], ["N", 0.8333, 0.1667, 0.176], ["Ga", 0.0, 0.5, 0.2168], ["Ga", 0.1667, 0.8333, 0.2168], ["Ga", 0.0, 0.0, 0.2168], ["Ga", 0.1667, 0.3333, 0.2168], ["Ga", 0.3333, 0.6667, 0.2168], ["Ga", 0.3333, 0.1667, 0.2168], ["Ga", 0.5, 0.5, 0.2168], ["Ga", 0.6667, 0.8333, 0.2168], ["Ga", 0.5, 0.0, 0.2168], ["Ga", 0.6667, 0.3333, 0.2168], ["Ga", 0.8333, 0.6667, 0.2168], ["Ga", 0.8333, 0.1667, 0.2168], ["N", 0.1667, 0.6667, 0.2302], ["N", 0.3333, 1.0, 0.2302], ["N", 0.1667, 0.1667, 0.2302], ["N", 0.3333, 0.5, 0.2302], ["N", 0.5, 0.8333, 0.2302], ["N", 0.5, 0.3333, 0.2302], ["N", 0.6667, 0.6667, 0.2302], ["N", 0.8333, 1.0, 0.2302], ["N", 0.6667, 0.1667, 0.2302], ["N", 0.8333, 0.5, 0.2302], ["N", 0.0, 0.8333, 0.2302], ["N", 1.0, 0.3333, 0.2302], ["H", 0.3333, 1.0, 0.2515], ["H", 0.1667, 0.1667, 0.2515], ["H", 0.3333, 0.5, 0.2515], ["H", 0.5, 0.8333, 0.2515], ["H", 0.6667, 0.6667, 0.2515], ["H", 0.6667, 0.1667, 0.2515], ["H", 0.8333, 0.5, 0.2515], ["H", 0.0, 0.8333, 0.2515], ["H", 1.0, 0.3333, 0.2515], ["Dy", 0.0586, 0.8082, 0.8138], ["Dy", 0.6945, 0.048, 0.9389], ["O", 0.4162, 0.1089, 0.8431], ["O", 0.397, 0.6262, 0.6762], ["O", 0.172, 0.3327, 0.6235], ["O", 0.1189, 0.24, 0.7426], ["Dy", 0.0813, 0.1946, 0.8312], ["O", 0.1808, 0.5131, 0.9091], ["O", 0.8257, 0.661, 0.903], ["O", 0.1773, 0.9978, 0.7487], ["O", 0.4591, 0.1319, 0.7244], ["O", 0.3108, 0.1696, 0.9623], ["Dy", 0.7102, 0.8303, 0.8219], ["Dy", 0.3034, 0.8765, 0.9301], ["Dy", 0.3436, 0.1983, 0.874], ["O", 0.1632, 0.3377, 0.9614], ["O", 0.6028, 0.7814, 0.7285], ["O", 0.1103, 0.7342, 0.9053], ["Al", 0.1326, 0.3487, 0.8939], ["Dy", 0.2731, 0.1813, 0.7191], ["O", 0.9961, 0.4743, 0.9604], ["Dy", 0.9392, 0.2865, 0.726], ["O", 0.2663, 0.7694, 0.7434], ["Dy", 0.654, 0.5739, 0.8764], ["O", 0.2095, 0.4114, 0.7972], ["O", 0.68, 0.9185, 0.9046], ["Dy", 0.1833, 0.0386, 0.6519], ["Dy", 0.6307, 0.3102, 0.7445], ["Al", 0.437, 0.0402, 0.6925], ["O", 0.9022, 0.823, 0.725], ["Dy", 0.0133, 0.6734, 0.642], ["O", 0.2732, 0.26, 0.6765], ["Dy", 0.3472, 0.4496, 0.6504], ["O", 0.7209, 0.6869, 0.6737], ["O", 0.5881, 0.9788, 0.7661], ["O", 0.9129, 0.6084, 0.7438], ["O", 0.8353, 0.0517, 0.7336], ["O", 0.5459, 0.3674, 0.8926], ["O", 0.2909, 0.057, 0.9112], ["Dy", 0.0935, 0.8031, 0.7227], ["O", 0.2705, 0.3219, 0.9067], ["O", 0.1099, 0.0374, 0.804], ["O", 0.6123, 0.4851, 0.733], ["O", 0.8152, 0.3236, 0.7666], ["Al", 0.6888, 0.6743, 0.6378], ["O", 0.5349, 0.1795, 0.784], ["O", 0.3594, 0.1701, 0.6231], ["O", 0.3415, 0.6923, 0.9596], ["O", 0.8692, 0.1836, 0.9649], ["O", 0.8223, 0.1643, 0.6272], ["Dy", 0.8116, 0.8907, 0.6968], ["Al", 0.2537, 0.3755, 0.7639], ["O", 0.6907, 0.8825, 0.9635], ["Dy", 0.226, 0.6249, 0.7831], ["O", 0.5599, 0.6996, 0.8574], ["O", 0.1352, 0.3902, 0.8586], ["Dy", 0.5833, 0.6182, 0.7604], ["Dy", 0.3517, 0.5317, 0.9366], ["Dy", 0.7551, 0.7798, 0.9328], ["O", 0.9873, 0.2426, 0.9156], ["O", 0.6097, 0.9625, 0.8275], ["Dy", 0.1452, 0.1279, 0.9314], ["Dy", 0.7091, 0.1365, 0.7978], ["O", 0.6577, 0.8117, 0.6265], ["Dy", 0.3476, 0.1669, 0.8037], ["O", 0.5438, 0.6419, 0.909], ["Dy", 0.397, 0.9066, 0.8394], ["O", 0.0225, 0.0213, 0.6227], ["Al", 0.6913, 0.9214, 0.7514], ["Al", 0.506, 0.1586, 0.6333], ["O", 0.4965, 0.485, 0.9605], ["Dy", 0.7917, 0.5777, 0.7051], ["Dy", 0.5006, 0.3127, 0.9379], ["O", 0.5347, 0.5234, 0.6248], ["O", 0.1393, 0.8075, 0.9612], ["Dy", 0.0017, 0.1775, 0.6485], ["O", 0.4917, 0.9986, 0.6223], ["O", 0.5554, 0.6175, 0.8051], ["O", 0.6567, 0.3092, 0.6226], ["O", 0.1042, 0.0857, 0.8685], ["O", 0.6729, 0.3292, 0.9593], ["O", 0.7583, 0.8457, 0.7754], ["Dy", 0.4752, 0.8159, 0.647], ["O", 0.3612, 0.5554, 0.7525], ["O", 0.8944, 0.1052, 0.803], ["Dy", 0.9917, 0.0237, 0.7643], ["O", 0.0244, 0.6066, 0.7953], ["O", 0.3261, 0.3025, 0.8348], ["O", 0.3651, 0.3027, 0.7644], ["O", 0.9601, 0.4733, 0.6266], ["O", 0.2925, 0.6685, 0.8296], ["O", 0.9453, 0.2745, 0.6817], ["Dy", 0.1772, 0.6325, 0.8723], ["Dy", 0.3888, 0.9793, 0.7601], ["O", 0.7711, 0.3624, 0.7061], ["O", 0.8268, 0.681, 0.9631], ["O", 0.9692, 0.929, 0.9229], ["O", 0.4974, 0.0055, 0.9578], ["O", 0.1756, 0.8603, 0.6249], ["O", 0.1476, 0.804, 0.8521], ["O", 0.8671, 0.7793, 0.8431], ["O", 0.2544, 0.9833, 0.6912], ["O", 0.0018, 0.6717, 0.6853], ["O", 0.5467, 0.1634, 0.6683], ["Al", 0.5398, 0.7777, 0.8882], ["O", 0.8336, 0.6739, 0.6225], ["Dy", 0.7947, 0.3074, 0.6577], ["Dy", 0.0184, 0.8603, 0.8816], ["Dy", 0.3867, 0.7004, 0.7157], ["O", 0.3913, 0.8008, 0.8862], ["O", 0.2844, 0.9025, 0.7999], ["Dy", 0.9607, 0.6324, 0.9384], ["Dy", 0.3694, 0.5197, 0.8311], ["Al", 0.9464, 0.5036, 0.7652], ["O", 0.3255, 0.6472, 0.6239], ["Al", 0.0083, 0.3288, 0.9479], ["O", 0.4614, 0.8965, 0.6907], ["O", 0.0787, 0.4779, 0.7507], ["O", 0.0047, 0.0229, 0.678]]}, "definitions": "The barrier for holes is the channel's valence edge less the insulator's, and that for electrons is the insulator's conduction edge less the channel's. By our own rule, the glass's valence edge passes over one filled level for every 20 anions, which in oxides usually puts it 0.2 to 0.7 eV under the highest, and with nitrogen can put it further. Its conduction edge passes over up to as many empty levels that are spread over fewer than ten atoms.", "run_times": ["r²SCAN and HSE06 on the channel's crystal in our DFT code (4 atoms): 11 s on 16 vCPUs (Intel Xeon).", "melt, quench and vibrations of the glass with PET-MAD, 6 runs (100 atoms): 2,158 to 2,478 s each on 4 vCPUs (AMD EPYC).", "r²SCAN relaxation of the glass in our DFT code, 6 runs (100 atoms): 211 to 619 s each on 16 vCPUs (AMD EPYC).", "levels of the glass in our DFT code, once with HSE06 and twice with dielectric-dependent PBE0, 6 runs (100 atoms): 226 to 355 s each on 16 vCPUs (AMD EPYC, Intel Xeon).", "melt and quench of the insulator on the channel with PET-MAD, 10 runs (287 atoms): 733 to 1,609 s each on 16 vCPUs (AMD EPYC, Intel Xeon).", "r²SCAN relaxation of the stack in our DFT code, 10 runs (377 atoms): 298 to 731 s each on 16 vCPUs (AMD EPYC, Intel Xeon)."]}